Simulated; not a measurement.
{"formula": "La8RuAg2", "space_group": "C2/m", "property": "electric field gradients and quadrupole couplings", "method": {"name": "r²SCAN", "program": "dft", "known_error": "In our tests on 74 crystals, 83 quadrupole couplings of various elements lay typically 10% from the measured ones, and within 25% four times in five, though small ones can be far off."}, "notes": ["The gradients are for atoms at rest. Vzz is the tensor's principal value of largest size. A coupling is the size of eQVzz/h, for the isotope's tabulated quadrupole moment Q (Stone, IAEA, INDC(NDS)-0833, 2021). A site's number counts its element's sites in the structure's order."], "caution": "Some of these results are doubtful; see the notes after them.", "structure": {"cell": {"a": 18.663, "b": 5.025, "c": 7.402, "beta": 91.87}, "sites": [["La", "4i", 0.0889, 0, 0.4764], ["La", "4i", 0.143, 0, -0.0028], ["La", "4i", 0.2858, 0, 0.6684], ["La", "4i", 0.4913, 0, 0.2255], ["Ru", "2a", 0, 0, 0], ["Ag", "4i", 0.316, 0, 0.2545]], "relaxed_in": "r²SCAN", "starting_structure": "a calculated one from the Alexandria database"}, "values": {"sites": {"La1": {"Vzz_1e21_V_per_m2": 10.3, "asymmetry": 0.61, "Vzz_axis": "at 17° to its shortest bond (to La)", "isotope": "139La", "quadrupole_coupling_size_MHz": 51.5, "highest_NQR_line_MHz": 10.6}, "La2": {"Vzz_1e21_V_per_m2": -5.93, "asymmetry": 0.9, "Vzz_axis": "along b", "isotope": "139La", "quadrupole_coupling_size_MHz": 29.5, "highest_NQR_line_MHz": 5.78}, "La3": {"Vzz_1e21_V_per_m2": 3.04, "asymmetry": 0.42, "Vzz_axis": "along c (towards a neighbouring Ag)", "isotope": "139La", "quadrupole_coupling_size_MHz": 15.1, "highest_NQR_line_MHz": 3.19}, "La4": {"Vzz_1e21_V_per_m2": 5.5, "asymmetry": 0.86, "Vzz_axis": "at 61° to its shortest bond (to Ru)", "isotope": "139La", "quadrupole_coupling_size_MHz": 27.4, "highest_NQR_line_MHz": 5.41}, "Ru": {"Vzz_1e21_V_per_m2": 14.7, "asymmetry": 0.77, "isotope": "101Ru", "quadrupole_coupling_size_MHz": 163, "highest_NQR_line_MHz": 44.8}, "Ag": {"Vzz_1e21_V_per_m2": 5.76, "asymmetry": 0.28}}}, "ground_state": {"method": "r²SCAN", "program": "dft", "energy_above_hull_meV_per_atom": 45, "magnetic_order": "none", "kind_of_order_is_decided_in_this_method": false}, "notes_on_the_results": {"notes": ["At Ru and Ag, a coarser mesh of k-points may change the gradient by up to a quarter, or by 0.04 × 10²¹ V/m² where it is small.", "Where the asymmetry is near 1, Vzz's sign and axis say little.", "The remaining notes are on the crystal's structure and ground state.", "The magnetic order is undecided, since the lowest states are too close to rank with confidence."]}, "run_times": {"this_property": ["r²SCAN single point with electric field gradients, 2 runs (11 atoms): 21 s (288 k-points) and 30 s (560 k-points) on 16 vCPUs (AMD EPYC)."]}}